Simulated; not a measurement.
{"formula": "Ti2Ir2GaAl", "space_group": "P-6m2", "property": "magnetic ground state among collinear orders", "method": {"name": "r²SCAN", "program": "dft", "known_error": "On metals with no moment on V to Ni or in an f shell in our tests, it told rightly whether a magnet has a net moment or is an antiferromagnet in 4 of 7, gave moments to 7 of 18 that have no magnetic order, and made weak magnets' moments several times too large. Its competing phases and elements may have used any of our builds. Put on one zero, their energies agreed within 0.13 meV per atom in nine of ten, but about one magnetic run in fifty ended in another state."}, "notes": ["The moments are spins alone, and a site's is that within a sphere whose radius is about 0.4 of its atom's shortest bond.", "The values with spin–orbit coupling rest on a further run, with no atom moved and the spins started along c. All the others leave it out."], "caution": "Some of these results are doubtful; see the notes after them.", "structure": {"cell": {"a": 4.377, "c": 5.344}, "sites": [["Ti", "2g", 0, 0, 0.2553], ["Ir", "1c", "1/3", "2/3", 0], ["Ir", "1f", "2/3", "1/3", 0.5], ["Ga", "1d", "1/3", "2/3", 0.5], ["Al", "1e", "2/3", "1/3", 0]], "relaxed_in": "r²SCAN", "starting_structure": "a calculated one from the Open Quantum Materials Database"}, "values": {"magnetic_order": "antiferromagnetic", "kind_of_order_is_decided_in_this_method": true, "net_moment_μB_per_formula_unit": 0.0, "site_moments_μB": {"Ti": [0.34, -0.34]}, "with_spin_orbit": {"sizes_of_spin_moments_μB": {"Ti": 0.34}}, "without_it_on_the_same_k_points": {"sizes_of_spin_moments_μB": {"Ti": 0.34}}, "list_of_orders": [{"order": "the ground state's order (spins opposed in none of the Ti–Ti pairs at 2.67 Å, all at 2.73 Å and 2/3 at 4.36 Å)", "energy_meV_per_magnetic_atom": -0.7}, {"order": "parallel spins", "energy_meV_per_magnetic_atom": 0}, {"order": "spins opposed in none of the Ti–Ti pairs at 2.67 Å, none at 2.73 Å and 2/3 at 4.36 Å", "energy_meV_per_magnetic_atom": 2.8}, {"order": "spins opposed in none of the Ti–Ti pairs at 2.67 Å, all at 2.73 Å and none at 4.36 Å", "energy_meV_per_magnetic_atom": 3.5}, {"order": "spins opposed in all of the Ti–Ti pairs at 2.67 Å, none at 2.73 Å and 2/3 at 4.36 Å", "energy_meV_per_magnetic_atom": 8.7}]}, "ground_state": {"method": "r²SCAN", "program": "dft", "energy_above_hull_meV_per_atom": 105}, "notes_on_the_results": {"notes": ["By their coarse meshes of k-points, the list's energies can be several meV off.", "Spins are parallel out to 2.61 Å, and opposed in all of the Ti–Ti pairs at 2.73 Å. The spins form (101) layers 1.6 Å apart, two up and two down. DFT often gives a metal weak moments that the real one lacks, so this one's may not be real.", "This is the lowest state found from nine collinear starts. The list's distances and energies, per Ti, are from rougher runs with fewer k-points, on the structure relaxed from parallel spins. With the two compared states relaxed and with the full k-points, this state lies 5.1 meV per Ti below parallel spins. The list leaves out further states, from +12.2 up."]}}